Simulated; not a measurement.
{"formula": "VPd7", "space_group": "I4/mmm", "property": "magnetic ground state among collinear orders", "method": {"name": "r²SCAN", "program": "dft", "known_error": "On metals of V to Ni other than oxides and halides in our tests, it told rightly whether a magnet has a net moment or is an antiferromagnet in 82 of 96, made strong magnets' net moments 14% too large on average, and gave moments to 13 of 22 that have no magnetic order. Its competing phases and elements may have used one too. Put on one zero, their energies agreed within 0.13 meV per atom in nine of ten, but about one magnetic run in fifty ended in another state."}, "notes": ["The moments are spins alone, and a site's is that within a sphere whose radius is about 0.4 of its atom's shortest bond.", "A label such as Pd2 counts that element's sites, in the structure's order.", "r²SCAN can give a metal moments that are too large, or that the real one lacks, and can choose the wrong order."], "caution": "Some of these results are doubtful; see the notes after them.", "values": {"magnetic_order": "antiferromagnetic", "kind_of_order_is_decided_in_this_method": true, "net_moment_μB_per_formula_unit": 0.0, "site_moments_μB": {"V": [1.44, -1.44], "Pd2": [0.03, -0.03]}, "list_of_orders": [{"order": "the ground state's order (spins opposed in all of the V–V pairs at 3.89 Å and half at 8.24 Å)", "energy_meV_per_magnetic_atom": -7.3}, {"order": "spins opposed in none of the V–V pairs at 3.89 Å and all at 8.24 Å", "energy_meV_per_magnetic_atom": -1.5}, {"order": "parallel spins", "energy_meV_per_magnetic_atom": 0}, {"order": "spins opposed in 3/4 of the V–V pairs at 3.89 Å and half at 8.24 Å", "energy_meV_per_magnetic_atom": 25}]}, "structure": {"cell": {"a": 3.883, "c": 15.594}, "sites": [["V", "2a", 0, 0, 0], ["Pd", "2b", 0, 0, 0.5], ["Pd", "4e", 0, 0, 0.2508], ["Pd", "8g", 0, 0.5, 0.1204]], "relaxed_in": "r²SCAN", "starting_structure": "a calculated one from the Alexandria database"}, "ground_state": {"method": "r²SCAN", "program": "dft", "energy_above_hull_meV_per_atom": 10}, "notes_on_the_results": {"notes": ["By their coarse meshes of k-points, the list's energies can be several meV off.", "Spins are opposed in all of the V–V pairs at 3.88 Å and in none at 5.49 Å. The spins form alternating (110) layers, 2.7 Å apart.", "This is the lowest state found from six collinear starts. The list's distances and energies, per V, are from rougher runs with fewer k-points, on the structure relaxed from parallel spins. With the two compared states relaxed and with the full k-points, this state lies 10.5 meV per V below parallel spins. The list leaves out further states, from +44 up."]}}